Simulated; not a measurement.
{"formula": "Bi2W2O9", "space_group": "Pbcn", "property": "point defect", "of": {"defect": "interstitial O"}, "method": {"name": "r²SCAN supercell at one k-point, searched from several starting structures in PBEsol, relaxed in VASP, given its energies by single points in our DFT code, corrected for its size, and set against HSE06's band edges", "program": "VASP 6.6.1 for the supercells' structures, with our DFT code for their energies, our DFT code for the band edges and the permittivity, and pydefect 0.10.1 for the correction", "known_error": "This sort of defect wasn't checked systematically, but donors' levels deeper than 0.1 eV were 0.4 eV from measured ones on average, and anion vacancies' 0.6 eV; formation energies were 0.5 eV off for Schottky and Frenkel pairs, nearly all in halides, and a like calculation of neutral oxygen vacancies was 0.8 eV off. All those tests but the oxygen vacancies' had VASP's energies for the supercells, and not our DFT code's. The cells weren't relaxed again in our DFT code, which would usually change the energies only slightly. A capture's relaxation and emission peak are more sensitive to that."}, "notes": ["Charges from +4 to −2 were calculated, in a supercell of 208 atoms whose images lie 10.9 Å apart. There, at one mean-value k-point, away from Γ, VASP relaxed 24 defect structures with PBEsol, and then, with r²SCAN, the best at each charge that the defect held. A relaxation stops, often at its first step in the second functional, once it is predicted to gain under 4 meV more in the first or 8 meV in the second, and that gain is counted. One that runs out of steps may have up to 50 meV left. The size correction (after Kumagai and Oba) uses a static permittivity of 31 to 56 by axis."], "caution": "Some of these results are doubtful; see the notes after them.", "values": {"host_band_gap_eV": 3.57, "stable_charges": [2, 1, 0, -2], "further_charges_may_be_stable": true, "transition_levels": [{"charges": "+2/+1", "above_valence_band_eV": 0.79, "below_conduction_band_eV": 2.77}, {"charges": "+1/0", "above_valence_band_eV": 1.21, "below_conduction_band_eV": 2.36}, {"charges": "0/-2", "above_valence_band_eV": 2.09, "below_conduction_band_eV": 1.48}], "formation_energy_with_fermi_level_at_valence_band_top_eV": {"+3": 0.87, "+2": 0.87, "+1": 1.66, "0": 2.87, "-1": 5.04, "-2": 7.05}, "formation_energy_with_fermi_level_in_mid_gap_eV": 2.87, "growth_for_these_energies": {"favours_the_defect": "most", "chemical_potentials_from_elements_at_0_K_eV": {"O": -1.1}, "in_equilibrium_with": ["O₂ gas at 1000 K and 1 bar"]}, "opposite_growth": {"chemical_potentials_from_elements_at_0_K_eV": {"O": -2.47}, "in_equilibrium_with": ["elemental Bi", "solid WO₃ from the Materials Project"], "adds_to_formation_energy_eV": 1.37}, "unpaired_electrons": {"+2": 0, "+1": 1, "0": 0, "-2": 0}, "capture_of_a_carrier": {"charge_before": -2, "captures": "hole", "zero_phonon_line_eV": 2.0, "relaxation_energy_eV": null, "mean_phonon_energy_meV": null, "huang_rhys_factor": null, "classical_barrier_to_nonradiative_capture_eV": null, "emission_peak_if_radiative_eV": null, "emission_width_at_300_K_eV": null}}, "structure": {"cell": {"a": 23.837, "b": 5.437, "c": 5.458}, "sites": [["Bi", "8d", 0.1963, 0.2282, 0.134], ["W", "8d", 0.0764, 0.2543, 0.6666], ["O", "4c", 0, 0.6911, 0.25], ["O", "8d", 0.0655, 0.0423, 0.4256], ["O", "8d", 0.0879, 0.4695, 0.9937], ["O", "8d", 0.1514, 0.1809, 0.7269], ["O", "8d", 0.2498, 0.0121, 0.414]], "relaxed_in": "r²SCAN", "starting_structure": "a measured one from the Crystallography Open Database"}, "ground_state": {"method": "r²SCAN", "program": "our DFT code", "energy_above_hull_meV_per_atom": 0, "magnetic_order": "none"}, "notes_on_the_results": {"notes": ["Aligned by the mean electrostatic potential, HSE06's valence-band top lies 0.51 eV below r²SCAN's, and its conduction-band bottom 0.33 eV above r²SCAN's, whose gap is 2.73 eV with the supercell's settings. These values leave out spin–orbit coupling, which narrows the ground state's gap by 0.09 eV. Unless it is said below, a deep level stays put while those edges move, so its depth changes by that edge's shift.", "The formation energies and levels are from single points in our DFT code with r²SCAN, at the same k-point, on the structures that VASP relaxed: the perfect cell's and the defect's at charges of +4, +3, +2, +1, 0, −1 and −2. The elements' energies are our DFT code's too, as the chemical potentials are. The structures, the spins, the orbitals that decide which states count and the relaxation that follows a capture are VASP's. So are r²SCAN's own gap and band edges above, and the energy by which the perfect crystal traps a carrier, which therefore compares only roughly with the energies here.", "The level (0/−2) takes more than one electron at once, but there the charge −1 lies 0.09 eV higher, so near that a negative U isn't shown.", "At a charge of −2, it has 1 W at 1.93 Å, 2 Bi at 2.28 to 2.32 Å and 2 O at 2.31 Å. At a charge of 0, it has 1 O at 1.46 Å. At a charge of +1, with one unpaired electron and 73% of the atoms' spin on two O, it has 1 O at 1.37 Å. At a charge of +2, it has 1 O at 1.43 Å.", "From its element at 0 K, whatever else that would form, it costs 1.10 eV less.", "At a charge of −2 the defect can capture a hole from the valence-band top, which frees 2.00 eV. The energy that the atoms then give to phonons is uncertain, since before they move the captured carrier may lie partly in a band, so it isn't given, and nor is what follows from it. Any error in HSE06's gap passes into these energies. This capture is at the level (−1/−2), 2.00 eV above the valence-band top and 1.57 eV below the conduction-band bottom. That isn't among the levels above, since the state at a charge of −1 misses being stable by 0.09 eV where it comes nearest. In that state, with one unpaired electron and 85% of the atoms' spin on two O, it has 1 W at 1.96 Å and 2 O at 1.99 to 2.28 Å. The hole is taken from its band's edge, though by this method it first traps itself in this crystal, by 0.37 eV, which would lower the zero-phonon line by as much.", "These numbers aren't settled, and are only for information. With the Fermi level at the valence-band top, the formation energy came out at 0.89 eV at a charge of +4.", "O₂ is taken as no richer than at 1000 K and 1 bar, and all else is at 0 K. With the Fermi level less than 0.04 eV below the conduction-band bottom its energy is below zero, so it would form until it had pushed the Fermi level back.", "At a charge of +3, where it isn't stable, the last carriers may be the band's own, which only so small a cell holds near the defect. Each charge's spin was chosen at a k-point that splits degenerate levels, and in PBEsol unless another came close there, so a higher one may be the true one. Only its likeliest places were calculated, so a lower one may have been missed. Only the nearest neighbours are listed, so longer bonds may be left out. In such a compound of Bi and W, HSE06's gap may be too wide as well as too narrow, and the levels' depths err with it. The edges' error also passes into the formation energies of charged states, and of those with a shallow or localised carrier.", "The remaining notes are on the crystal's structure and ground state.", "Without spin–orbit coupling, a wide gap in r²SCAN of an oxide of Bi is typically within about 10% of the measured edge of absorption."]}, "run_times": {"this_property": ["Our DFT code, r²SCAN single point, 6 runs: from 34 s (52 atoms, 18 k-points) to 10 min (209 atoms, 1 k-point, charged cell) on 4 vCPUs, summing to 37 min.", "Our DFT code, r²SCAN single point, 3 runs (209 atoms, 1 k-point, spin-polarised, charged cell): 5.8 to 6.9 min each on 16 vCPUs (Intel Xeon), summing to 19 min.", "Our DFT code, HSE06 single point with band energies (52 atoms, 18 k-points, bands at 4 k-points): 5.3 min on 32 vCPUs (AMD EPYC).", "Our DFT code, r²SCAN single point with band energies (52 atoms, 30 k-points, bands at 4 k-points): 18 s on 16 vCPUs (AMD EPYC).", "Our DFT code, r²SCAN DFPT Γ-point phonons, permittivity and Born charges with their ground state (52 atoms, 24 k-points, further k-points of its own for the field's response): 6.8 min on 16 vCPUs (AMD EPYC).", "pydefect, finite-size charge corrections, 27 runs: 3 to 5 s each on 4 vCPUs, summing to 93 s.", "Its runs, timed or not, include those on the perfect crystal, and any on an element, but not those behind its hull of competing phases."]}}